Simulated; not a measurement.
{"formula": "VN3S2Br2", "space_group": "P-1", "property": "Bader charges", "method": {"name": "r²SCAN+rVV10, with Bader's analysis of the density", "program": "our DFT code", "known_error": "In our tests on over 100 crystals, our DFT code's and VASP's mean charges of an element differed by 0.01 e in the median, and by about 0.3 e at most, in perchlorates, where our DFT code's match a calculation with all the electrons."}, "notes": ["Sites are numbered by element in the order of the structure's list, and are given only where an element's atoms differ by 0.05 e or more.", "A Bader charge is not an oxidation state: in a salt it's usually smaller, and in an alloy it also counts how the atoms share the space.", "Our own script averages the atoms' charges, and gives any maximum of the density on a bond between two like atoms of a non-metal or metalloid to those atoms."], "caution": "The crystal's structure or ground state is in some doubt; see the notes after the results.", "structure": {"cell": {"a": 5.922, "b": 7.405, "c": 7.967, "alpha": 89.14, "beta": 80.05, "gamma": 71.31}, "sites": [["V", "2i", 0.2425, 0.4891, 0.3634], ["N", "2i", 0.0553, 0.1491, 0.8671], ["N", "2i", 0.0751, 0.3762, 0.61], ["N", "2i", 0.3426, 0.5953, 0.1852], ["S", "2i", 0.2216, 0.2052, 0.7124], ["S", "2i", 0.2298, 0.7609, 0.0669], ["Br", "2i", 0.2676, 0.1939, 0.2255], ["Br", "2i", 0.3284, 0.7177, 0.5638]], "relaxed_in": "r²SCAN+rVV10", "starting_structure": "a calculated one from the Materials Project"}, "values": {"mean_charges_e": {"V": 1.89, "N": -1.39, "S": 1.65, "Br": -0.51}, "charges_of_unlike_sites_e": {"N1": -1.47, "N2": -1.4, "N3": -1.31}, "mean_basin_volumes_Å3": {"V": 8.3, "N": 15.2, "S": 19.0, "Br": 34.2}}, "ground_state": {"method": "r²SCAN+rVV10", "program": "our DFT code", "energy_above_hull_meV_per_atom": 321, "magnetic_order": "none"}, "notes_on_the_results": {"notes": ["The remaining notes are on the crystal's structure and ground state.", "At its size, the gap in r²SCAN+rVV10 is typically 20 to 40% too narrow, by our tests, and can be under half the real one."]}, "run_times": {"this_property": ["Our DFT code, r²SCAN+rVV10 single point with Bader charges (16 atoms, 140 k-points): 23 s on 16 vCPUs (AMD EPYC)."]}}